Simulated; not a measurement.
{"formula": "BaY2F8", "space_group": "I-42m", "property": "Bader charges", "method": {"name": "r²SCAN, with Bader's analysis of the density", "program": "our DFT code", "known_error": "In our tests on over 100 crystals, our DFT code's and VASP's mean charges of an element differed by 0.01 e in the median, and by about 0.3 e at most, in perchlorates, where our DFT code's match a calculation with all the electrons."}, "notes": ["A Bader charge is not an oxidation state: in a salt it's usually smaller, and in an alloy it also counts how the atoms share the space.", "Our own script averages the atoms' charges, and gives any maximum of the density on a bond between two like atoms of a non-metal or metalloid to those atoms.", "The remaining notes are on the crystal's structure and ground state.", "The gap of a halide in r²SCAN is typically 25 to 35% too narrow, by our tests."], "values": {"mean_charges_e": {"Ba": 1.75, "Y": 2.4, "F": -0.82}, "mean_basin_volumes_Å3": {"Ba": 26.0, "Y": 12.6, "F": 17.7}}, "structure": {"cell": {"a": 5.368, "c": 13.447}, "sites": [["Ba", "2a", 0, 0, 0], ["Y", "4e", 0, 0, 0.311], ["F", "8i", 0.2062, 0.2062, 0.4144], ["F", "8i", 0.2059, 0.2059, 0.1911]], "relaxed_in": "r²SCAN", "starting_structure": "a calculated one from the Alexandria database"}, "ground_state": {"method": "r²SCAN", "program": "our DFT code", "energy_above_hull_meV_per_atom": 138, "magnetic_order": "none"}, "notes_on_the_results": {"notes": ["The remaining notes are on the crystal's structure and ground state.", "The crystal lies 138 meV per atom above another structure of this formula, one from the Materials Project in space group C2/m."]}, "run_times": {"this_property": ["Our DFT code, r²SCAN single point with Bader charges (11 atoms, 200 k-points): 18 s on 4 vCPUs (Intel Xeon)."]}}